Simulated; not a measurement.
{"formula": "Ag2Ru2O7", "space_group": "C2/m", "property": "orbital make-up of the electronic states", "method": {"name": "r²SCAN, with Löwdin's projections of the states", "program": "our DFT code", "known_error": "In our tests on 61 crystals, our DFT code and VASP agreed within 0.05 eV on a centre and 1 point on a share nine times in ten, but another choice of orbitals often changes a share by 10 to 60% of itself, and typically moves a centre by 0.1 eV, or by 0.3 for an early metal's d and 0.7 for a metal's p."}, "notes": ["Our DFT code projects the states on free atoms' orbitals, made orthogonal by Löwdin's method, and our own script averages over energy, so counts and shares are approximate.", "A shell's centre is the mean energy of the middle 80% of its filled states, over all its element's atoms, and its marks are the means around their 10% and 90% points. Its count includes its share of the bonds, so a formally empty shell has one too.", "What a shell has below the lowest energy that is counted, as in the 2s bands of N, O and F, is left out, so its count can be short.", "Energies are from the valence-band top, and states are counted down to −12 eV. A shell may have gaps between its marks, so its centre is a mean and needn't be a level. Weight in a distant band can pull a mark far out, and the centre too.", "The shares of the highest filled and the lowest empty state are means over any states that are degenerate with them. Those within 0.3 eV can differ, since a flatter band nearby can outweigh that state.", "The rest of the states lies in shells that aren't named, such as most elements' outer s, or in no orbital, as between the atoms. Most metals' empty p shells aren't projected on, so their neighbours' counts and shares take in part of that weight.", "The remaining notes are on the crystal's structure and ground state.", "r²SCAN can choose the wrong magnetic order, or give one to a crystal that really has none."], "caution": "The crystal's structure or ground state is in some doubt; see the notes after the results.", "values": {"filled_shells": {"Ag 4d": {"electrons_per_atom": 9.7, "centre_eV": -2.5, "lower_mark_eV": -4.7, "upper_mark_eV": -1.3}, "Ru 4d": {"electrons_per_atom": 5.5, "centre_eV": -5.4, "lower_mark_eV": -7.5, "upper_mark_eV": -1.0}, "O 2p": {"electrons_per_atom": 4.8, "centre_eV": -4.47, "lower_mark_eV": -7.1, "upper_mark_eV": -1.5}}, "shares_within_0.3_eV_of_the_valence_band_top_percent": {"O 2p": 47, "Ru 4d": 28, "Ag 4d": 21, "the rest": 4}, "shares_within_0.3_eV_of_the_conduction_band_bottom_percent": {"Ru 4d": 49, "O 2p": 42, "Ag 4d": 4, "the rest": 6}, "shares_of_the_highest_filled_state_percent": {"O 2p": 48, "Ru 4d": 32, "Ag 4d": 15, "the rest": 5}, "shares_of_the_lowest_empty_state_percent": {"Ru 4d": 51, "O 2p": 39, "Ag 4d": 2, "the rest": 8}}, "structure": {"cell": {"a": 6.342, "b": 9.671, "c": 5.59, "beta": 99.81}, "sites": [["Ag", "4g", 0, 0.3124, 0], ["Ru", "4i", 0.2581, 0, 0.3872], ["O", "2c", 0, 0, 0.5], ["O", "4i", 0.4268, 0, 0.6894], ["O", "8j", 0.2261, 0.1532, 0.2147]], "relaxed_in": "r²SCAN", "starting_structure": "a calculated one from the Alexandria database"}, "ground_state": {"method": "r²SCAN", "program": "our DFT code", "energy_above_hull_meV_per_atom": 40, "magnetic_order": "antiferromagnetic"}, "notes_on_the_results": {"notes": ["The remaining notes are on the crystal's structure and ground state.", "The crystal lies 40 meV per atom above another structure of this formula, one built by analogy with a form of Ag₂Ir₂O₇, in space group Fd-3m.", "Without a U, the gap in r²SCAN of a compound with moments on an open d shell can be several times too narrow.", "The ground state leaves out spin–orbit coupling, which is strong on Ru, and can change or remove the moments, and with them the order and any gap."]}, "run_times": {"this_property": ["Our DFT code, r²SCAN single point with density of states (22 atoms, 80 k-points, 640-point k-mesh for the density of states, spin-polarised): 64 s on 16 vCPUs (AMD EPYC)."]}}